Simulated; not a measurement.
{"conductor": "Cu (fcc)", "boundary": "Σ3 (55-4)/(-1-18)[1-10] asymmetric tilt boundary", "disorientation_deg": 60.0, "series": ["The resistance of grain boundaries in Cu (fcc): the misorientation of the (111) twin, on other planes through [1-10]", "The resistance of the Σ3 (55-4)/(-1-18)[1-10] asymmetric tilt boundary in cubic conductors"], "method": "Landauer transmission at zero bias between two semi-infinite perfect crystals, from plane-wave PAW DFT in our DFT code, in r²SCAN, PBEsol and LAK (the meta-GGA of Lebeda, Aschebrock and Kümmel), all on one structure. The junction's potential comes from a slab of 266 atoms, with about 15 Å or more of each crystal, k-points that span 38 Å or more, a Gaussian smearing of 0.1 eV and no search for lower electronic states. Each crystal's potential comes from a bulk run of its own. The plane waves fade out smoothly around 450 eV in r²SCAN, 360 eV in PBEsol and 570 eV in LAK. The conductance per area, G, is averaged over the electrons' energies at 300 K, with the atoms at rest, and is summed over 1,286 inequivalent k-points in r²SCAN, which the program refined. With G₁ and G₂ the perfect crystals' ballistic conductances, the specific resistance is 1/G − (1/G₁ + 1/G₂)/2, a formula that takes the arriving electrons' directions to be randomised. 1 fΩ m² is 10⁻¹⁵ Ω m². In r²SCAN, PBEsol and LAK we left out the program's second self-consistent run, at 300 K and on refined k-points.", "structure_found_by": "The clean boundary is flat, ordered and at 0 K. 3,863 trials on interatomic potentials, ranked by the learned potential PET-MAD, proposed its forms. r²SCAN relaxed the best in a periodic bicrystal, whose boundaries are about 17 Å apart, and this is the lowest that ended soundly, or the simplest that ties with it. It was then set between two perfect crystals at r²SCAN's lattice, which were held at the offset of that bicrystal's grains, and r²SCAN relaxed the 29 Å between them again, in a slab with about 7 Å or more of each.", "tests": "On 15 ordered grain boundaries in 11 conductors, 25 Å of each crystal in the slab changed the resistance by at most 0.5%. Relaxing a region about 10 Å thicker around each of those boundaries changed its resistance by at most 2%. As a second code, SIESTA with TBtrans repeated 200 of our smaller ordered boundaries in PBEsol, on the same structures and by the same formula. Of those, 95 had a guest, and 183 were drawn at random. It gave no result on 2 more. Our DFT code's whole resistance differed from SIESTA's by a median 1.3%, and by at most 20%.", "lab_check": "This method missed its lab check. As a share of what measured polycrystals show for each boundary crossed, which is itself uncertain by up to twofold, the median resistance of clean coincidence boundaries was about 90% in Al, 20% in Cu and 20% in Ni. Against less certain measurements it was about 50% in Au and 80% in Mo. Aluminium's coherent twin resisted 9 times as much as in its one measurement, in each of two programs. Earlier studies by this method missed too, as real boundaries in bulk metals resisted more than the calculated ones.", "results": {"r²SCAN": {"specific_resistance_fOhm_m2": 0.118, "conductance_per_fOhm_m2": 0.9882, "perfect_crystal's_ballistic_conductance_per_fOhm_m2": {"lower grain": 1.12, "upper grain": 1.12}, "percent_of_channels_reflected": {"lower grain": 11.5, "upper grain": 11.9}, "percent_that_must_reflect_for_want_of_a_channel_at_the_same_wavevector_of_this_cell": {"lower grain": 5.0, "upper grain": 6.0}, "program's_estimate_of_the_k_sum's_error_in_the_conductance_percent": 0.2}, "PBEsol": {"specific_resistance_fOhm_m2": 0.118, "conductance_per_fOhm_m2": 0.9888, "perfect_crystal's_ballistic_conductance_per_fOhm_m2": {"lower grain": 1.11, "upper grain": 1.12}, "percent_of_channels_reflected": {"lower grain": 11.3, "upper grain": 12.1}, "percent_that_must_reflect_for_want_of_a_channel_at_the_same_wavevector_of_this_cell": {"lower grain": 5.0, "upper grain": 6.0}, "program's_estimate_of_the_k_sum's_error_in_the_conductance_percent": 0.2}, "LAK": {"specific_resistance_fOhm_m2": 0.121, "conductance_per_fOhm_m2": 0.9841, "perfect_crystal's_ballistic_conductance_per_fOhm_m2": 1.12, "percent_of_channels_reflected": 11.9, "percent_that_must_reflect_for_want_of_a_channel_at_the_same_wavevector_of_this_cell": 5.5, "program's_estimate_of_the_k_sum's_error_in_the_conductance_percent": 0.3}}, "range_across_methods_as_percent_of_their_mean": 2.3, "resistivity_that_one_such_boundary_across_a_line_every_10_nm_would_add_uOhm_cm": {"r²SCAN": 1.18, "PBEsol": 1.18, "LAK": 1.21}, "the_boundary": {"about": "In r²SCAN, for the clean boundary in the periodic bicrystal. A bond joins atoms within 3.05 Å. An atom is disturbed if its neighbours lie, as a root mean square, over a tenth of the shortest bond from their places in either grain.", "lattice_constants_A": [3.576, 3.576, 3.576], "energy_J_m2": 0.68, "excess_volume_A3_per_A2": 0.17, "repeat's_area_A2": 51.9, "the_boundary's_plane_is": "no mirror or glide plane", "disturbed_atoms_per_nm2": 40.4, "net_bonds_missing_per_nm2": 5.8, "shortest_distances_A": {"bicrystal": {"Cu–Cu": 2.39}, "bulk": {"Cu–Cu": 2.53}}}, "its_electrons": {"method": "r²SCAN", "percent_reflected_at_0.15_eV_below_the_Fermi_level_at_it_and_0.15_eV_above": [11, 12, 13], "least_and_most_Bader_charge_e": {"between_the_crystals": {"Cu": [-0.04, 0.03]}, "in_the_lower_crystal": {"Cu": 0.0}}}, "structure": {"repeat_in_the_plane_A": [[2.5284, 0.0, 0.0], [0.0, 20.5406, 0.0]], "lower_crystal": {"fills_the_heights_below_A": 3.014, "vectors_A": [[-2.5284, 0.0, 0.0], [0.0, -20.5406, 0.0], [1.2642, -2.1785, 0.2201]], "atoms_A": [["Cu", 0.632, 1.089, 8.845]]}, "atoms_between_A": [["Cu", 0.632, 16.654, 3.123], ["Cu", 1.896, 14.473, 3.337], ["Cu", 0.632, 12.293, 3.559], ["Cu", 1.896, 10.115, 3.781], ["Cu", 0.632, 7.935, 4.0], ["Cu", 1.896, 5.755, 4.221], ["Cu", 0.632, 3.577, 4.447], ["Cu", 1.896, 1.404, 4.67], ["Cu", 0.632, 19.772, 4.896], ["Cu", 1.896, 17.597, 5.107], ["Cu", 0.632, 15.408, 5.311], ["Cu", 1.896, 13.226, 5.534], ["Cu", 0.632, 11.049, 5.763], ["Cu", 1.896, 8.866, 5.977], ["Cu", 0.632, 6.684, 6.198], ["Cu", 1.896, 4.507, 6.426], ["Cu", 0.632, 2.333, 6.658], ["Cu", 1.896, 0.171, 6.891], ["Cu", 0.632, 18.541, 7.101], ["Cu", 1.896, 16.345, 7.28], ["Cu", 0.632, 14.159, 7.505], ["Cu", 1.896, 11.99, 7.748], ["Cu", 0.632, 9.801, 7.951], ["Cu", 1.896, 7.614, 8.172], ["Cu", 0.632, 5.434, 8.405], ["Cu", 1.896, 3.256, 8.635], ["Cu", 0.632, 1.097, 8.897], ["Cu", 1.896, 19.492, 9.113], ["Cu", 0.632, 17.281, 9.247], ["Cu", 1.896, 15.089, 9.466], ["Cu", 0.632, 12.938, 9.744], ["Cu", 1.896, 10.74, 9.922], ["Cu", 0.632, 8.549, 10.14], ["Cu", 1.896, 6.368, 10.379], ["Cu", 0.632, 4.169, 10.601], ["Cu", 1.896, 2.006, 10.882], ["Cu", 1.896, 18.218, 11.209], ["Cu", 0.632, 20.437, 11.193], ["Cu", 0.632, 16.006, 11.399], ["Cu", 1.896, 13.901, 11.768], ["Cu", 0.632, 11.688, 11.891], ["Cu", 1.896, 9.485, 12.099], ["Cu", 0.632, 7.325, 12.359], ["Cu", 1.896, 5.102, 12.537], ["Cu", 0.632, 2.853, 12.84], ["Cu", 0.632, 19.053, 13.216], ["Cu", 1.896, 16.883, 13.292], ["Cu", 1.896, 0.745, 13.438], ["Cu", 1.896, 12.625, 13.864], ["Cu", 0.632, 14.855, 13.894], ["Cu", 0.632, 10.407, 14.032], ["Cu", 1.896, 8.296, 14.388], ["Cu", 0.632, 6.089, 14.483], ["Cu", 1.896, 3.886, 14.675], ["Cu", 0.632, 17.508, 15.246], ["Cu", 0.632, 20.058, 15.38], ["Cu", 0.632, 1.958, 15.568], ["Cu", 0.632, 13.416, 15.889], ["Cu", 1.896, 11.252, 15.937], ["Cu", 1.896, 15.61, 16.233], ["Cu", 1.896, 6.981, 16.468], ["Cu", 0.632, 9.217, 16.51], ["Cu", 0.632, 4.745, 16.565], ["Cu", 1.896, 18.575, 17.007], ["Cu", 1.896, 0.511, 17.312], ["Cu", 1.896, 2.939, 17.702], ["Cu", 0.632, 11.857, 17.904], ["Cu", 0.632, 14.386, 18.088], ["Cu", 0.632, 16.853, 18.276], ["Cu", 0.632, 7.769, 18.485], ["Cu", 1.896, 5.534, 18.494], ["Cu", 0.632, 19.466, 18.908], ["Cu", 1.896, 9.957, 18.868], ["Cu", 0.632, 1.39, 19.315], ["Cu", 1.896, 12.908, 19.683], ["Cu", 0.632, 3.816, 19.787], ["Cu", 1.896, 15.4, 19.993], ["Cu", 1.896, 17.842, 20.342], ["Cu", 0.632, 6.3, 20.446], ["Cu", 0.632, 8.754, 20.721], ["Cu", 1.896, 20.349, 20.874], ["Cu", 0.632, 11.202, 20.946], ["Cu", 1.896, 2.263, 21.338], ["Cu", 0.632, 13.828, 21.573], ["Cu", 1.896, 4.703, 21.84], ["Cu", 0.632, 16.312, 21.966], ["Cu", 0.632, 18.765, 22.379], ["Cu", 1.896, 7.26, 22.33], ["Cu", 1.896, 9.754, 22.652], ["Cu", 0.632, 0.701, 22.874], ["Cu", 1.896, 12.208, 23.0], ["Cu", 0.632, 3.167, 23.352], ["Cu", 1.896, 14.738, 23.522], ["Cu", 0.632, 5.674, 23.8], ["Cu", 1.896, 17.219, 23.956], ["Cu", 0.632, 8.21, 24.246], ["Cu", 1.896, 19.682, 24.398], ["Cu", 0.632, 10.694, 24.623], ["Cu", 1.896, 1.619, 24.872], ["Cu", 0.632, 13.159, 25.023], ["Cu", 1.896, 4.119, 25.321], ["Cu", 0.632, 15.655, 25.501], ["Cu", 1.896, 6.631, 25.757], ["Cu", 0.632, 18.134, 25.949], ["Cu", 1.896, 9.14, 26.196], ["Cu", 0.632, 0.069, 26.399], ["Cu", 1.896, 11.621, 26.606], ["Cu", 0.632, 2.564, 26.848], ["Cu", 1.896, 14.093, 27.029], ["Cu", 0.632, 5.067, 27.286], ["Cu", 1.896, 16.578, 27.491], ["Cu", 0.632, 7.569, 27.728], ["Cu", 1.896, 19.062, 27.938], ["Cu", 0.632, 10.065, 28.163], ["Cu", 1.896, 1.012, 28.381], ["Cu", 0.632, 12.547, 28.591], ["Cu", 1.896, 3.509, 28.822], ["Cu", 0.632, 15.024, 29.026], ["Cu", 1.896, 6.005, 29.259], ["Cu", 0.632, 17.511, 29.479], ["Cu", 1.896, 8.501, 29.702], ["Cu", 0.632, 20.0, 29.918], ["Cu", 1.896, 10.99, 30.139], ["Cu", 0.632, 1.954, 30.359], ["Cu", 1.896, 13.475, 30.576], ["Cu", 0.632, 4.448, 30.799], ["Cu", 1.896, 15.958, 31.014], ["Cu", 0.632, 6.939, 31.236], ["Cu", 1.896, 18.45, 31.461], ["Cu", 0.632, 9.43, 31.682]], "upper_crystal": {"fills_the_heights_above_A": 31.788, "vectors_A": [[2.5284, 0.0, 0.0], [0.0, 20.5406, 0.0], [-1.2642, -9.0254, 0.2201]], "atoms_A": [["Cu", -0.632, 6.626, 25.736]]}}, "run_times": ["r²SCAN relaxation between two leads, in our DFT code (194 atoms): 31 s on one H100.", "r²SCAN transmission in our DFT code (266 atoms): 674 s on one H100.", "PBEsol transmission in our DFT code (266 atoms): 814 s on one H100.", "LAK transmission in our DFT code (266 atoms): 831 s on one H100."]}